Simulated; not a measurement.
{"formula": "SrLa5P6", "space_group": "C2/m", "property": "relaxed structure and formation energy", "method": {"name": "r²SCAN+rVV10", "program": "dft"}, "notes": ["A learned potential took the relaxation's first steps, and DFT finished it. No distortion of lower symmetry was looked for, except any that an order of spins or orbitals brings, so the crystal may be unstable against one.", "The hull is built from a list of measured and predicted phases of these elements, in the same method. Most of those were relaxed by a learned potential and then loosely by DFT, which in a few left the potential's cell as it was.", "The states at the Fermi level are averaged over about 0.1 eV.", "A label such as La1 counts that element's sites, in the structure's order.", "Our list of phases has no other structure of this formula, so none was compared."], "structure": {"cell": {"a": 7.433, "b": 12.881, "c": 7.424, "beta": 109.5}, "sites": [["Sr", "2a", 0, 0, 0], ["La", "2d", 0, 0.5, 0.5], ["La", "4g", 0, 0.333, 0], ["La", "4h", 0, 0.1652, 0.5], ["P", "4i", 0.2572, 0, 0.7456], ["P", "8j", 0.2441, 0.3289, 0.7461]], "relaxed_in": "r²SCAN+rVV10", "before_relaxation": {"source": "a calculated one from the Alexandria database", "space_group": "C2/m", "cell": {"a": 7.436, "b": 12.881, "c": 7.43, "beta": 109.48}, "sites": [["Sr", "2a", 0, 0, 0], ["La", "2d", 0, 0.5, 0.5], ["La", "4g", 0, 0.3331, 0], ["La", "4h", 0, 0.1652, 0.5], ["P", "4i", 0.2579, 0, 0.7448], ["P", "8j", 0.2435, 0.3284, 0.7458]]}}, "values": {"formation_energy_eV_per_atom": -1.667, "energy_above_hull_meV_per_atom": 59, "cohesive_energy_eV_per_atom": 5.36, "band_gap_eV": 0.0, "states_at_fermi_level_per_eV_per_atom": 0.62, "unenhanced_sommerfeld_coefficient_mJ_per_K2_per_mol_of_atoms": 1.46, "density_g_per_cm3": 4.8, "volume_Å3_per_atom": 27.92, "magnetic_order": "none", "dimensions_of_bonding": 3, "is_polar": false, "nearest_neighbours_Å": {"La–P": 2.96, "Sr–P": 3.1}, "neighbours": {"Sr": "6 P at 3.10 Å [SrP₆ octahedron]", "La1": "6 P (2 at 2.96 and 4 at 3.05 Å) [LaP₆ octahedron]", "La2": "6 P (4 at 3.02 and 2 at 3.03 Å) [LaP₆ octahedron]", "La3": "6 P (2 at 2.98, 2 at 3.03 and 2 at 3.05 Å) [LaP₆ octahedron]", "P1": "5 La (1 at 2.96 and 4 at 3.03 Å) and 1 Sr at 3.10 Å", "P2": "5 La (1 at 2.98, 2 at 3.02 and 2 at 3.05 Å) and 1 Sr at 3.10 Å"}, "lowest_mixture_of_other_formulas": [{"formula": "LaP", "space_group": "Fm-3m", "share_of_atoms": 0.833, "formation_energy_eV_per_atom": -1.819, "structure_is_from": "the Materials Project"}, {"formula": "SrP", "space_group": "P-62m", "share_of_atoms": 0.167, "formation_energy_eV_per_atom": -1.258, "structure_is_from": "the Materials Project"}], "energy_above_that_mixture_meV_per_atom": 59}, "notes_on_the_results": {"notes": ["Through its 6 P, Sr shares edges with 12 La, and corners with 6 La. Through their 6 P, La1 and La3 each share edges with 2 Sr and 10 La, and corners with 2 Sr and 4 La (La–P–La 177°). Through its 6 P, La2 shares edges with 3 Sr and 9 La, and corners with 6 La (La–P–La 177°).", "The formation energy is relative to fcc Sr (ferromagnetic in r²SCAN+rVV10, unlike the real metal; the moments lower that metal by about 8 meV per Sr atom), double hcp La and black P (measured enthalpies usually start from red P or else from white P, which lies higher).", "No lower state came from starting with parallel spins."], "on_the_method": {"known_error": "On compounds with a large volume per atom in our tests, it missed measured formation enthalpies by 0.06 eV per atom and volumes by 1.7% on average. Its competing phases and elements may have used any of our builds. Put on one zero, their energies agreed within 0.13 meV per atom in nine of ten, but about one magnetic run in fifty ended in another state."}}, "run_times": {"relaxation_and_ground_state": ["The learned potential PET-MAD, first guess at the structure, which DFT may not use (12 atoms): 11 s on 4 vCPUs (AMD EPYC).", "r²SCAN+rVV10 single point (12 atoms, 3×3×3 k-mesh, spin-polarised): 16 s on 4 vCPUs (AMD EPYC).", "r²SCAN+rVV10 single point, 4 runs (12 atoms): from 6 s (96 k-points, light settings) to 14 s (288 k-points) on 16 vCPUs (AMD EPYC), summing to 40 s.", "r²SCAN+rVV10 relaxation (12 atoms, 5×5×5 k-mesh, 4 steps): 12 s on 16 vCPUs (AMD EPYC).", "r²SCAN+rVV10 single point with band energies (12 atoms, 135 k-points, bands at 211 k-points): 18 s on 16 vCPUs (AMD EPYC).", "Together these used 20 vCPU-minutes."]}}